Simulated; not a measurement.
{"formula": "SrAu4Si", "space_group": "Cmcm", "property": "Mössbauer parameters", "of": {"nucleus": "197Au"}, "method": {"name": "r²SCAN", "program": "dft", "known_error": "Those of linear gold(I) were 11 to 38% too small, and those of square-planar gold(III) up to 1.9 mm/s off, most of all where the measured one is near zero."}, "notes": ["Spin–orbit coupling is left out, which can move the gradients at and beside Au. In our tests it moved some heavy elements' by next to nothing, and Bi's in Bi₂Se₃ by over half.", "The line was fitted to shifts from −1.47 to +2.45 mm/s, so one outside that range may be further off."], "structure": {"cell": {"a": 4.508, "b": 20.169, "c": 5.689}, "sites": [["Sr", "4c", 0, 0.3787, 0.25], ["Au", "4a", 0, 0, 0], ["Au", "4c", 0, 0.5549, 0.25], ["Au", "8f", 0, 0.2078, 0.5027], ["Si", "4c", 0, 0.1086, 0.25]], "relaxed_in": "r²SCAN", "starting_structure": "a calculated one from the Alexandria database"}, "values": {"sites": {"Au1": {"isomer_shift_mm_per_s": null, "quadrupole_splitting_mm_per_s": 2.01, "Vzz_1e21_V_per_m2": 17.6, "asymmetry": 0.68, "Vzz_axis": "at 63° to its shortest bond (to Si)"}, "Au2": {"isomer_shift_mm_per_s": null, "quadrupole_splitting_mm_per_s": -2.83, "Vzz_1e21_V_per_m2": -26.5, "asymmetry": 0.23, "Vzz_axis": "along a"}, "Au3": {"isomer_shift_mm_per_s": null, "quadrupole_splitting_mm_per_s": -1.69, "Vzz_1e21_V_per_m2": -14.9, "asymmetry": 0.65, "Vzz_axis": "at 27° to its shortest bond (to Si)"}}}, "ground_state": {"method": "r²SCAN", "program": "dft", "energy_above_hull_meV_per_atom": 61, "magnetic_order": "none"}, "notes_on_the_results": {"notes": ["The parameters are for atoms at rest. Velocities are for the γ ray of 77.3 keV. The splitting has the sign of eQVzz, for the ground level's tabulated quadrupole moment Q of +547 mb (Stone, IAEA, INDC(NDS)-0833, 2021). A site's number counts its element's sites in the structure's order.", "At Au1 the isomer shift comes out as +2.14 mm/s.", "At Au2 the isomer shift comes out as +3.67 mm/s.", "At Au3 the isomer shift comes out as +3.88 mm/s.", "By Löwdin's projections in the DFT code, Au1's d orbitals hold 9.68 electrons, and dxy + dx²−y² − (dxz + dyz)/2 − dz² is −0.02, with z along the axis of Vzz; Au2's d orbitals hold 9.64 electrons, and dxy + dx²−y² − (dxz + dyz)/2 − dz² is +0.10, with z along the axis of Vzz; Au3's d orbitals hold 9.69 electrons, and dxy + dx²−y² − (dxz + dyz)/2 − dz² is +0.06, with z along the axis of Vzz. These counts move charge from anions to cations, so they compare only between sites with like neighbours, and to about 0.03 electron. A positive imbalance makes Vzz more positive, but uneven p orbitals, which aren't counted, often outweigh it.", "The isomer shift is against a source in Pt, from the density at the nucleus by a straight line that is fitted to the measured shifts of 12 sites. It misses those by nearly a fifth of their range, so the shift isn't given as a value."]}, "run_times": {"this_property": ["r²SCAN single point with electric field gradients (12 atoms, 900 k-points): 71 s on 4 vCPUs (Intel Xeon).", "r²SCAN single point with electric field gradients on a coarser k-mesh as a check (12 atoms, 336 k-points): 53 s on 4 vCPUs (Intel Xeon).", "r²SCAN single point (12 atoms, 336 k-points): 43 s on 4 vCPUs (AMD EPYC).", "Together these used 11 vCPU-minutes."]}}